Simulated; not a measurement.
{"material": "amorphous Ge₇S₅₅Te₃₈", "nominal_atomic_percent": {"Ge": 7.0, "S": 55.0, "Te": 38.0}, "how_its_cells_were_made": "A learned potential (a NEP) cooled 6 melts of about 100 atoms (starting temperature 1200 K) at 0.7 K/ps, under 0.3 GPa, and another, PET-MAD, annealed them. VASP, in r²SCAN+rVV10 without spin, then relaxed each glass's atoms and volume at 0 K. The melts were cooled under a load, which was chosen to bring six trial glasses near their measured densities. So fast a quench leaves more disorder than a real glass has, and the composition may really crystallise or unmix.", "cell": "Number 5 of 6. One cell's values scatter about the glass's.", "atoms_in_the_cell": {"Ge": 7, "S": 55, "Te": 38}, "structure": {"method": "A learned potential's quench, last relaxed in r²SCAN+rVV10 by our DFT code.", "cubic_cell_side_angstrom": 14.345, "positions_angstrom": {"Ge": [[6.8, 4.02, 11.31], [9.4, 8.61, 14.02], [12.33, 3.31, 13.44], [3.25, 3.4, 11.46], [11.66, 10.73, 12.7], [7.78, 5.47, 13.69], [0.63, 5.3, 13.18]], "S": [[0.75, 7.21, 0.08], [7.48, 9.48, 13.53], [9.5, 8.09, 9.42], [7.85, 9.11, 4.68], [4.48, 2.42, 1.97], [10.94, 2.8, 0.79], [14.11, 11.49, 1.32], [6.32, 5.23, 1.04], [2.34, 8.95, 11.84], [1.48, 8.76, 8.63], [3.89, 12.18, 11.75], [6.17, 11.09, 8.97], [5.23, 2.74, 12.26], [11.37, 1.72, 8.39], [7.54, 0.86, 0.57], [10.83, 8.7, 12.31], [14.3, 3.62, 0.11], [3.28, 4.05, 1.89], [8.44, 3.54, 12.81], [7.31, 13.44, 13.77], [0.28, 0.02, 7.13], [13.48, 3.01, 5.67], [5.04, 8.2, 6.78], [12.46, 1.71, 11.89], [5.02, 2.93, 6.13], [11.87, 5.3, 12.49], [5.8, 12.35, 0.14], [12.91, 14.24, 0.15], [1.81, 1.8, 12.04], [10.47, 9.64, 1.37], [13.63, 5.46, 11.39], [8.56, 2.35, 4.72], [9.54, 6.45, 0.32], [2.83, 5.26, 12.7], [12.07, 2.9, 4.19], [13.32, 13.36, 1.96], [1.88, 0.81, 6.12], [4.14, 8.84, 12.82], [13.8, 10.29, 12.39], [2.4, 12.47, 13.13], [10.75, 11.39, 0.33], [5.13, 9.67, 9.9], [7.48, 4.04, 2.22], [8.05, 8.26, 8.03], [13.25, 7.72, 0.75], [13.79, 8.64, 8.68], [10.87, 12.44, 11.48], [3.69, 3.61, 9.35], [6.66, 6.24, 11.91], [12.92, 9.86, 4.3], [8.81, 4.2, 5.55], [4.66, 4.85, 6.51], [2.92, 12.19, 8.39], [7.46, 3.81, 9.22], [4.6, 13.92, 11.09]], "Te": [[0.67, 10.58, 3.34], [12.43, 12.36, 9.54], [3.42, 0.1, 8.85], [13.04, 6.88, 7.06], [4.56, 7.85, 2.77], [10.64, 1.01, 4.84], [6.86, 0.09, 2.97], [3.61, 9.65, 0.7], [2.42, 7.06, 10.16], [0.92, 1.06, 9.91], [6.62, 10.41, 1.6], [4.63, 10.33, 3.92], [5.86, 13.81, 5.89], [5.84, 7.45, 8.93], [10.78, 6.03, 8.66], [3.43, 0.72, 0.56], [0.83, 0.29, 3.81], [2.36, 5.13, 7.62], [6.57, 1.73, 7.89], [8.7, 13.76, 8.93], [6.62, 7.09, 5.22], [1.53, 3.69, 3.61], [10.54, 2.41, 10.49], [0.55, 11.94, 7.32], [2.94, 13.36, 2.65], [12.3, 11.8, 5.7], [1.62, 7.53, 5.94], [12.76, 3.78, 7.92], [12.77, 6.42, 2.82], [0.31, 12.41, 11.45], [1.17, 6.5, 3.39], [10.85, 10.29, 7.59], [10.44, 0.46, 0.38], [10.07, 8.49, 5.44], [8.39, 12.77, 6.34], [8.2, 11.48, 10.42], [8.49, 12.26, 2.92], [9.03, 5.55, 3.49]]}}, "density": {"method": "The volume that VASP's r²SCAN+rVV10 gave after the learned potential's quench.", "known_error": "It was about 4% under the measured density in 32 chalcogenide glasses and films.", "g_per_cm3": 4.01}, "thermal_conductivity": {"method": "Calculated by the harmonic theory of Allen and Feldman, in r²SCAN+rVV10 without spin, by our plane-wave PAW DFT code. That relaxed the cell's atoms again at its volume, to 0.003 eV/Å, and found its force constants by perturbation theory, at 300 eV and Γ. They were interpolated to 4×4×4 wavevectors, with the long-ranged forces of the Born charges. A mode's diffusivity sums its couplings to the others by the heat flux, and we gave that sum's delta function a Gaussian's standard deviation of 0.42 meV, which is four spacings of the lower half of the modes. The modes have Bose–Einstein statistics, and the structure is frozen at every temperature. Anharmonicity, the long free paths of sound waves, any electrons' heat and a film's interfaces are left out.", "known_error": "It usually reads low, and it failed its check on changes. For about 35 chalcogenide glasses and films at room temperature, it gave a median of about 0.75 of the measured value, and 0.6 to 1.15 for eight in ten. Most bulk selenides read about 0.7, as did Ge₂Sb₂Te₅, the best-measured film, while one laboratory's films and two Te-rich glasses mostly read high. It followed the changes among bulk Ge–Ga–Se glasses, but among like tellurides it did worse than assuming none. Other temperatures are unchecked, and many such glasses soften or crystallise below 600 K.", "at_300_k_w_per_m_k": 0.151, "along_x_y_and_z_at_300_k_w_per_m_k": [0.158, 0.132, 0.162], "by_temperature_w_per_m_k": {"100 K": 0.137, "150 K": 0.145, "200 K": 0.148, "250 K": 0.15, "300 K": 0.151, "400 K": 0.152, "500 K": 0.152, "600 K": 0.152}}, "dielectric_response": {"method": "Perturbation theory in r²SCAN+rVV10 by our DFT code, on one shifted k-point, with the ions' part from the harmonic modes at Γ. One soft mode can dominate that part in a cell.", "known_error": "These weren't checked against measurements, and defect levels in a quenched cell's gap can inflate them. In 99 chalcogenide cells the electronic constant was a median 6% above that of a method in VASP, and the static one 9%. In this cell, the program warned that the k-points may be too few for this response.", "electronic_dielectric_constant": 10.3, "static_dielectric_constant": 21.9, "mean_born_charges_e": {"Ge": 2.97, "S": -0.93, "Te": 0.79}}, "run_times": ["r²SCAN+rVV10 relaxation, perturbation theory with a field and Allen–Feldman sums in our DFT code (100 atoms): 887 s on 16 vCPUs (AMD EPYC)."]}